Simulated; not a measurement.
{"formula": "Cu3Au", "space_group": "Pm-3m", "property": "relaxed structure and ground state", "method": {"name": "AM05", "program": "VASP 6.6.1", "in_general": "The crystal is relaxed with density functional theory in VASP, a plane-wave PAW code, using AM05, a GGA functional, with spin. DFT starts from a learned potential's guess (PET-MAD or PET-OMat) where that lies near the starting structure, and from the starting structure too where the guess goes far. A few collinear magnetic orders are tried wherever a moment survives, and the relaxation keeps the starting symmetry unless such an order lowers it. All this is at 0 K, for perfectly ordered crystals, without zero-point energy, spin–orbit coupling, a Hubbard U or long-range dispersion forces. VASP gives the energies, forces and stresses, and our own optimiser moves the atoms and the cell, with the stress corrected for the finite cutoff.", "caveats": ["It also exists as a random alloy. This is the ordered form, which has the same cubic axes."]}, "structure": {"cell": {"a": 3.711}, "sites": [["Cu", "3c", 0, 0.5, 0.5], ["Au", "1a", 0, 0, 0]], "relaxed_in": "AM05", "starting_structure": "a measured one from the Crystallography Open Database", "before_relaxation": {"space_group": "Pm-3m", "cell": {"a": 3.74}, "sites": [["Cu", "3c", 0, 0.5, 0.5], ["Au", "1a", 0, 0, 0]]}}, "values": {"volume_Å3_per_atom": 12.78, "density_g_per_cm3": 12.6, "formation_energy_eV_per_atom": -0.047, "band_gap_eV": 0.0, "magnetic_order": "none"}, "measured": ["Measured at an unlisted temperature: a = 3.740 Å (Crystal Structures, page 89, 1973; COD 9013496). The relaxed volume is 2.3% smaller."], "notes_on_the_results": {"notes": ["Relaxed Cu₃Au: space group Pm-3m, 4 atoms in the primitive cell, 12.78 Å³ per atom, 12.60 g/cm³", "Neighbours: Cu has 8 Cu at 2.62 Å and 4 Au at 2.62 Å [cuboctahedron]. Au has 12 Cu at 2.62 Å [cuboctahedron]. The shortest Au–Au distance is 3.71 Å.", "Formation energy: −0.047 eV per atom, from fcc Cu (space group Fm-3m) and fcc Au (space group Fm-3m).", "Magnetism: no moments. No lower state came from starting with parallel spins.", "Band gap (AM05): none, so it is a metal. The density of states at the Fermi level, averaged over about 0.1 eV, is 0.27 per eV per atom."]}, "run_times": {"this_calculation": ["VASP, AM05 single point, 3 runs (4 atoms, light settings): from 13 s (500 k-points) to 14 s (500 k-points, spin-polarised) on 16 vCPUs (AMD EPYC), summing to 41 s.", "The learned potential PET-OMat, finite-difference Hessian to precondition DFT's relaxation, 2 runs (4 atoms): 10 to 13 s each on 4 vCPUs (AMD EPYC).", "VASP, AM05 relaxation, 2 runs (4 atoms, 3 steps): 35 s (500 k-points) and 43 s (2,000 k-points) on 16 vCPUs.", "VASP, AM05 single point with band energies (4 atoms, 864 k-points, bands at 85 k-points): 21 s on 16 vCPUs (Intel Xeon).", "Together these used 39 vCPU-minutes."]}}